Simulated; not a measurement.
{"subject": "Diffusion of Zr along the coincidence interface of Cu(111) with β-Si3N4(0001)", "series": ["Solutes and the host's own atoms diffusing along the coincidence interface of Cu(111) with β-Si3N4(0001), in which the moving element changes", "Diffusion of Zr along interfaces of Cu (fcc), in which the liner or cap changes"], "method": "Plane-wave PAW r²SCAN, at a cutoff of 510 eV, with no spin–orbit coupling, zero-point energy, tunnelling or entropy. The periodic cell has 116 sites and one defect, 7.6 Å from its images. Its size is fixed, as are the atoms at its second interface, 14.0 Å away through the Cu and 11.9 Å on the other side. The perfect crystal's cell has 108 sites, and meshes that are about as dense. A learned potential proposed the defect's forms and the hops between them, some of several atoms at once, from 4.5 Å into the Cu, where heights are negative, to 1.0 Å beyond the interface. The guest wasn't tried on the sites of the Si3N4 or inside that, where it may lie lower. An optimiser of ours then relaxed on r²SCAN's forces the forms that might be lowest, and the forms and saddles of the lowest routes, aiming at 0.03 eV/Å, on 6 k-points and with a Gaussian smearing of 0.25 eV. Those runs had no spin. It passed by those of the host's hops that the potential, corrected by the case's DFT results, put about 0.3 eV or more under their route's top. Hops in which atoms pass from site to site in a ring round the cell were left out. Each relaxed hop was traced from end to end, in steps that move no atom by more than about 1 Å, so a short one may have no points but its ends and its top. No frequencies were calculated. Each energy is a single point on 42 k-points, with a search for lower electronic states, extrapolated from a smearing of 0.15 eV. There the program solves a few k-points and interpolates to the rest, and the search's trials take a coarser mesh. The other methods are such single points on r²SCAN's deciding structures, on 42 k-points, scaled to their own volume of Cu: PBEsol (480 eV, lengths × 0.9964) and RPBE (480 eV, lengths × 1.0269). Lengths, charges and moments are r²SCAN's. A route is a chain of hops that carries Zr on without end, at least partly along the named direction, and its migration barrier is its highest point over that defect's lowest form. A guest and its vacancy or extra atom travel together, within about half the cell's width, so routes on which they part are left out. Each activation energy counts from the lowest state in its own cell, so where the interface binds the mover it can have a higher one than the crystal and still carry more. An activation energy adds the cost of forming that defect from the lowest state of Zr in the same cell, with the host's atoms taken from or given to the perfect crystal.", "known_errors": "In random cases without a gap, a second search, twice as hard and on another potential, changed the easiest direction's value by 0.03 eV on average (2% of the mean value), and by over 0.1 eV in 4 of 32, and the other direction's by 0.02 eV on average (1% of the mean value), and by over 0.1 eV in 3 of 32. In tests, mostly of metals' grain boundaries, a new search in a cell of about twice the area changed the easiest direction's value by 0.15 eV on average (8% of the mean value), and by over 0.1 eV in 7 of 12, and the other direction's by 0.13 eV on average (6% of the mean value), and by over 0.1 eV in 3 of 11. One ordered boundary or interface at 0 K isn't a real one, which is more disordered and has many routes.", "lab_check": "This sort missed its lab check, of activation energies along wires' interfaces. Differences between liners or caps were off by 0.39 eV, or 128% of their measured size. Real liners and caps are often amorphous, and ours are crystals.", "clean_interface": {"method": "r²SCAN", "surface_cells_of_wire_and_partner": [9, 1], "angle_between_their_shortest_lattice_vectors_deg": 0.0, "wire_strain_percent": 0, "partner_principal_strains_percent": [-0.3, -0.3], "wire_thickness_A": 14.0, "partner_thickness_A": 11.8, "wire_atoms_in_a_full_layer": 9, "wire_atoms_added_at_the_interface": -3, "wires_outer_layers": [{"atoms": 6, "spacing_from_the_partners_first_layer_A": 1.36}], "pairs_across_the_interface": {"Cu-N": {"shortest_A": 2.0, "within_2.44_A": {"pairs_per_nm2": 12.0, "mean_A": 2.01}}, "Cu-Si": {"shortest_A": 2.43, "within_2.92_A": {"pairs_per_nm2": 12.0, "mean_A": 2.51}}}, "work_of_parting_one_layer_within_the_wire_J_m2": 2.68, "found_by": "learned potentials' searches over translations and the number of the wire's atoms, with the lowest forms relaxed in r²SCAN. The orientation and termination were chosen, and the interface was kept sharp."}, "doubts": ["Some of these results are doubtful; see the notes after them."], "in_the_perfect_crystal": [{"defect": "Zr on a site", "searched": {"PET-MAD": {"starts": 5, "forms": 1}, "r²SCAN": {"forms": 1}}, "forms": [{"form": "A", "Zr": {"neighbours_A": {"Cu": [2.63, 2.63, 2.63, 2.63, 2.63, 2.63, 2.63, 2.63, 2.63, 2.64, 2.64, 2.64]}, "next_atom_beyond_those_A": 3.56, "Voronoi_volume_A3": 12.9, "from_the_nearest_Cu_site_A": 0.0, "Bader_charge_e": 1.51}, "over_the_lowest_form_eV": {"r²SCAN": 0.0}}], "lowest_form_over_the_lowest_state_of_Zr_here_eV": {"r²SCAN": 0.0, "PBEsol": 0.0, "RPBE": 0.0}}, {"defect": "Zr in place of Cu, with one Cu vacancy", "searched": {"PET-MAD": {"starts": 20, "forms": 6, "paths": 9}, "r²SCAN": {"forms": 2, "paths": 2}}, "forms": [{"form": "A", "Zr": {"neighbours_A": {"Cu": [2.57, 2.57, 2.57, 2.57, 2.64, 2.64, 2.74, 2.74, 2.74, 2.74, 2.83]}, "next_atom_beyond_those_A": 3.25, "Voronoi_volume_A3": 14.6, "from_the_nearest_Cu_site_A": 0.35, "Bader_charge_e": 1.55}, "emptiest_Cu_site_before_it_was_emptied": {"neighbours_A": {"Cu": [2.53, 2.53, 2.53, 2.53, 2.53, 2.53, 2.53, 2.53, 2.53, 2.53, 2.53, 2.53]}, "next_atom_beyond_those_A": 3.58, "Voronoi_volume_A3": 11.4}, "nearest_atom_to_that_site_now_A": 2.18, "Zr_to_that_A": 2.18, "over_the_lowest_form_eV": {"r²SCAN": 0.0}}, {"form": "B", "Zr": {"neighbours_A": {"Cu": [2.62, 2.63, 2.63, 2.63, 2.63, 2.63, 2.63, 2.64, 2.64, 2.64, 2.65, 2.65]}, "next_atom_beyond_those_A": 3.54, "Voronoi_volume_A3": 12.9, "from_the_nearest_Cu_site_A": 0.03, "Bader_charge_e": 1.51}, "emptiest_Cu_site_before_it_was_emptied": {"neighbours_A": {"Cu": [2.53, 2.53, 2.53, 2.53, 2.53, 2.53, 2.53, 2.53, 2.53, 2.53, 2.53, 2.53]}, "next_atom_beyond_those_A": 3.58, "Voronoi_volume_A3": 11.4}, "nearest_atom_to_that_site_now_A": 2.42, "Zr_to_that_A": 4.36, "over_the_lowest_form_eV": {"r²SCAN": 0.24}}], "lowest_form_over_the_lowest_state_of_Zr_here_eV": {"r²SCAN": 0.86, "PBEsol": 0.96, "RPBE": 0.81}, "main_hops": [{"hop": 1, "between_forms": ["A", "A"], "atoms_that_move_A": [["Zr", 1.84]], "Zr_at_the_top": {"neighbours_A": {"Cu": [2.49, 2.49, 2.5, 2.5, 2.8, 2.81, 2.81, 2.81]}, "next_atom_beyond_those_A": 3.27, "Voronoi_volume_A3": 15.7, "Bader_charge_e": 1.59}, "top_over_its_two_ends_eV": {"r²SCAN": [0.28, 0.28]}, "top_over_the_lowest_form_eV": {"r²SCAN": 0.28}}, {"hop": 2, "between_forms": ["A", "B"], "atoms_that_move_A": [["Cu", 2.4]], "Cu_at_the_top": {"neighbours_A": {"Cu": [2.33, 2.34, 2.35, 2.35]}, "next_atom_beyond_those_A": 2.7, "Voronoi_volume_A3": 14.4, "Bader_charge_e": -0.0}, "top_over_its_two_ends_eV": {"r²SCAN": [0.7, 0.45]}, "top_over_the_lowest_form_eV": {"r²SCAN": 0.7}}], "lowest_route_in_any_direction": {"hops_in_a_repeat": 7, "repeat_A": 2.53, "highest_hop": 2, "migration_barrier_eV": {"r²SCAN": 0.7, "PBEsol": 0.71, "RPBE": 0.58}}}, {"defect": "Zr as an interstitial, or on a site beside an interstitial Cu atom", "not_calculated": "The learned potential put this defect's forms, and any routes that it found, over 1 eV above another's."}], "at_the_interface": [{"defect": "Zr on a site", "searched": {"PET-MAD": {"starts": 21, "forms": 5}, "r²SCAN": {"forms": 1}}, "forms": [{"form": "A", "Zr": {"height_A": -0.26, "neighbours_A": {"N": [2.15, 2.41, 2.43], "Cu": [2.61, 2.65, 2.67, 2.79, 2.8, 2.84], "Si": [2.81]}, "next_atom_beyond_those_A": 2.86, "Voronoi_volume_A3": 13.7, "from_the_nearest_Cu_site_A": 0.8, "Bader_charge_e": 1.86}, "over_the_lowest_form_eV": {"r²SCAN": 0.0}}]}, {"defect": "Zr in place of Cu, with one Cu vacancy", "searched": {"PET-MAD": {"starts": 102, "forms": 60, "paths": 156}, "r²SCAN": {"forms": 12, "paths": 14, "further_tops_looked_at": 13}}, "forms": [{"form": "A", "Zr": {"height_A": -0.28, "neighbours_A": {"N": [2.21, 2.27, 2.39], "Cu": [2.58, 2.67, 2.73]}, "next_atom_beyond_those_A": 2.82, "Voronoi_volume_A3": 14.6, "from_the_nearest_Cu_site_A": 1.02, "Bader_charge_e": 1.95}, "emptiest_Cu_site_before_it_was_emptied": {"height_A": -0.68, "neighbours_A": {"N": [2.01]}, "next_atom_beyond_those_A": 2.46, "Voronoi_volume_A3": 12.8}, "nearest_atom_to_that_site_now_A": 1.82, "Zr_to_that_A": 1.82, "over_the_lowest_form_eV": {"r²SCAN": 0.0}}, {"form": "B", "Zr": {"height_A": -1.38, "neighbours_A": {"N": [2.39, 2.51], "Si": [2.75, 2.79], "Cu": [2.78, 2.79, 2.81, 2.84, 2.86, 2.87, 2.94, 2.97]}, "next_atom_beyond_those_A": 3.56, "Voronoi_volume_A3": 16.3, "from_the_nearest_Cu_site_A": 1.39, "Bader_charge_e": 1.77}, "emptiest_Cu_site_before_it_was_emptied": {"height_A": -2.75, "neighbours_A": {"Cu": [2.49, 2.49, 2.51, 2.51, 2.51, 2.51, 2.51, 2.51, 2.52, 2.56]}, "next_atom_beyond_those_A": 3.47, "Voronoi_volume_A3": 13.0}, "nearest_atom_to_that_site_now_A": 1.41, "Zr_to_that_A": 1.41, "over_the_lowest_form_eV": {"r²SCAN": 0.32}}, {"form": "C", "Zr": {"height_A": -2.02, "neighbours_A": {"N": [2.54], "Cu": [2.59, 2.66, 2.83, 2.84, 2.87, 3.1, 3.16, 3.2], "Si": [2.88]}, "next_atom_beyond_those_A": 3.24, "Voronoi_volume_A3": 17.6, "from_the_nearest_Cu_site_A": 1.43, "Bader_charge_e": 1.68}, "emptiest_Cu_site_before_it_was_emptied": {"height_A": -2.75, "neighbours_A": {"Cu": [2.49, 2.49, 2.51, 2.51, 2.51, 2.51, 2.51, 2.51, 2.52, 2.56]}, "next_atom_beyond_those_A": 3.47, "Voronoi_volume_A3": 13.0}, "nearest_atom_to_that_site_now_A": 1.47, "Zr_to_that_A": 1.47, "over_the_lowest_form_eV": {"r²SCAN": 1.28}}], "lowest_form_over_the_lowest_state_of_Zr_here_eV": {"r²SCAN": 0.0, "PBEsol": 0.0, "RPBE": 0.0}, "main_hops": [{"hop": 1, "between_forms": ["A", "one that isn't listed"], "atoms_that_move_A": [["Cu", 2.51], ["Zr", 1.36]], "Zr_at_the_top": {"height_A": -0.19, "neighbours_A": {"N": [2.14, 2.34, 2.39], "Cu": [2.59, 2.66, 2.69, 2.77, 2.79], "Si": [2.77, 2.78]}, "next_atom_beyond_those_A": 2.95, "Voronoi_volume_A3": 13.6, "Bader_charge_e": 1.85}, "top_over_the_lowest_form_eV": {"r²SCAN": 1.86}}, {"hop": 2, "between_forms": ["one that isn't listed", "C"], "atoms_that_move_A": [["Cu", 2.09], ["Zr", 1.05]], "Zr_at_the_top": {"height_A": -1.82, "neighbours_A": {"N": [2.45, 3.1], "Cu": [2.61, 2.62, 2.71, 2.76, 2.87, 2.88, 3.01, 3.15], "Si": [2.85, 3.08]}, "next_atom_beyond_those_A": 3.21, "Voronoi_volume_A3": 16.1, "Bader_charge_e": 1.7}, "top_over_the_lowest_form_eV": {"r²SCAN": 1.87}}, {"hop": 3, "between_forms": ["C", "C"], "atoms_that_move_A": [["Cu", 2.35], ["Cu", 2.26], ["Zr", 1.45]], "Zr_at_the_top": {"height_A": -1.84, "neighbours_A": {"N": [2.45], "Cu": [2.62, 2.66, 2.67, 2.72, 2.83, 2.91, 2.96, 3.1], "Si": [2.94, 3.02]}, "next_atom_beyond_those_A": 3.17, "Voronoi_volume_A3": 16.1, "Bader_charge_e": 1.7}, "top_over_its_two_ends_eV": {"r²SCAN": [0.59, 0.59]}, "top_over_the_lowest_form_eV": {"r²SCAN": 1.88}}, {"hop": 4, "between_forms": ["B", "C"], "atoms_that_move_A": [["Cu", 2.84], ["Cu", 2.75], ["Cu", 2.55], ["Zr", 1.48]], "Zr_at_the_top": {"height_A": -1.37, "neighbours_A": {"N": [2.46, 2.48], "Cu": [2.71, 2.76, 2.8, 2.81, 2.82, 2.83, 2.85, 2.91, 3.09, 3.17], "Si": [2.73, 2.75]}, "next_atom_beyond_those_A": 3.57, "Voronoi_volume_A3": 15.2, "Bader_charge_e": 1.69}, "top_over_its_two_ends_eV": {"r²SCAN": [1.59, 0.63]}, "top_over_the_lowest_form_eV": {"r²SCAN": 1.91}}], "lowest_route_along_[-101]": {"hops_in_a_repeat": 21, "repeat_A": {"[-101]": 3.8, "[1-21]": 6.57}, "highest_hop": 4, "migration_barrier_eV": {"r²SCAN": 1.91, "PBEsol": 1.8, "RPBE": 1.74}}, "lowest_route_along_[1-21]": {"hops_in_a_repeat": 21, "repeat_A": {"[-101]": 3.8, "[1-21]": 6.57}, "highest_hop": 4, "migration_barrier_eV": {"r²SCAN": 1.91, "PBEsol": 1.8, "RPBE": 1.74}}}, {"defect": "Zr as an interstitial, or on a site beside an interstitial Cu atom", "searched": {"PET-MAD": {"starts": 160, "forms": 39, "paths": 78}, "r²SCAN": {"forms": 9, "paths": 3, "further_tops_looked_at": 1}}, "forms": [{"form": "A", "Zr": {"height_A": 1.23, "neighbours_A": {"N": [2.38, 2.38, 2.38, 2.5, 2.5, 2.5], "Cu": [2.63, 2.63, 2.63], "Si": [2.76, 2.76, 2.76, 2.88, 2.88, 2.88]}, "next_atom_beyond_those_A": 3.43, "Voronoi_volume_A3": 13.0, "from_the_nearest_Cu_site_A": 2.41, "Bader_charge_e": 1.86}, "over_the_lowest_form_eV": {"r²SCAN": 0.0}}, {"form": "B", "Zr": {"height_A": -0.26, "neighbours_A": {"N": [2.16, 2.41, 2.47], "Cu": [2.61, 2.69, 2.72, 2.75, 2.84], "Si": [2.75]}, "next_atom_beyond_those_A": 2.86, "Voronoi_volume_A3": 13.8, "from_the_nearest_Cu_site_A": 0.71, "Bader_charge_e": 1.83}, "Cu_atom_farthest_off_a_site": {"height_A": -1.18, "neighbours_A": {"N": [1.98], "Cu": [2.3, 2.37, 2.37, 2.55, 2.64], "Si": [2.47, 2.65]}, "next_atom_beyond_those_A": 2.8, "Voronoi_volume_A3": 12.9, "from_the_nearest_Cu_site_A": 2.0}, "Zr_to_that_A": 3.28, "host_atoms_well_off_their_sites": 1, "over_the_lowest_form_eV": {"r²SCAN": 0.04}}, {"form": "C", "Zr": {"height_A": -1.1, "neighbours_A": {"N": [2.32, 2.33], "Cu": [2.36, 2.62, 2.81, 2.83, 2.87], "Si": [2.52, 2.7]}, "next_atom_beyond_those_A": 3.04, "Voronoi_volume_A3": 14.2, "from_the_nearest_Cu_site_A": 1.61, "Bader_charge_e": 1.71}, "host_atoms_well_off_their_sites": 1, "over_the_lowest_form_eV": {"r²SCAN": 1.28}}], "main_hops": [{"hop": 1, "between_forms": ["B", "C"], "atoms_that_move_A": [["Cu", 2.42], ["Zr", 2.28], ["Cu", 2.17]], "Zr_at_the_top": {"height_A": -1.01, "neighbours_A": {"N": [2.21, 2.42], "Cu": [2.4, 2.76, 2.81], "Si": [2.59, 2.69]}, "next_atom_beyond_those_A": 2.93, "Voronoi_volume_A3": 14.6, "Bader_charge_e": 1.76}, "top_over_its_two_ends_eV": {"r²SCAN": [1.56, 0.32]}, "top_over_the_lowest_form_eV": {"r²SCAN": 1.6}}], "lowest_route_along_[-101]": {"hops_in_a_repeat": 10, "repeat_A": {"[-101]": 3.79, "[1-21]": 6.57}, "highest_hop": 1, "migration_barrier_eV": {"r²SCAN": 1.6, "PBEsol": 1.77, "RPBE": 1.2}}, "lowest_route_along_[1-21]": {"hops_in_a_repeat": 10, "repeat_A": {"[-101]": 3.79, "[1-21]": 6.57}, "highest_hop": 1, "migration_barrier_eV": {"r²SCAN": 1.6, "PBEsol": 1.77, "RPBE": 1.2}}}], "result": {"in the perfect crystal": {"carried_in_r²SCAN_by": "Zr in place of Cu, with one Cu vacancy", "activation_energy_eV": {"r²SCAN": 1.55, "PBEsol": 1.67, "RPBE": 1.39}}, "along [-101]": {"carried_in_r²SCAN_by": "Zr in place of Cu, with one Cu vacancy", "activation_energy_eV": {"r²SCAN": 1.91, "PBEsol": 1.8, "RPBE": 1.54}}, "along [1-21]": {"carried_in_r²SCAN_by": "Zr in place of Cu, with one Cu vacancy", "activation_energy_eV": {"r²SCAN": 1.91, "PBEsol": 1.8, "RPBE": 1.54}}, "segregation_energy_eV_negative_if_bound": {"r²SCAN": -1.72, "PBEsol": -1.54, "RPBE": -1.44}, "easiest_top_over_the_lowest_state_in_the_perfect_crystal_eV": {"r²SCAN": 0.19, "PBEsol": 0.26, "RPBE": 0.1}, "easiest_direction_less_the_perfect_crystal_eV": {"r²SCAN": 0.36, "PBEsol": 0.13, "RPBE": 0.16}, "agreement": "The methods agree on the sign. In r²SCAN, PBEsol and RPBE the activation energy is higher along the interface. They span 0.23 eV, or 64% of the largest.", "with_the_segregation_energy_counted": {"about": "That difference plus the segregation energy is the change in the activation energy of the flux of Zr, while it's dilute and in equilibrium with the perfect crystal. A strongly bound one soon fills its sites, and then gains less.", "easiest_direction_less_the_perfect_crystal_eV": {"r²SCAN": -1.36, "PBEsol": -1.41, "RPBE": -1.28}, "agreement": "The methods agree on the sign. In r²SCAN, PBEsol and RPBE that flux has a lower activation energy along the interface. They span 0.13 eV, or 9% of the largest."}, "log10_rates": {"about": "The common logarithm of (kT/h) exp(−E/kT), per second, with that activation energy as E. The prefactor is assumed, and entropies and correlation are left out, so it may be off by a few powers of ten.", "at_100_C": {"easiest direction": {"r²SCAN": -12.9, "PBEsol": -11.4, "RPBE": -7.9, "spread": 5.0}, "perfect crystal": {"r²SCAN": -8.0, "PBEsol": -9.7, "RPBE": -5.9, "spread": 3.8}}, "at_400_C": {"easiest direction": {"r²SCAN": -1.2, "PBEsol": -0.3, "RPBE": 1.6, "spread": 2.8}, "perfect crystal": {"r²SCAN": 1.5, "PBEsol": 0.6, "RPBE": 2.7, "spread": 2.1}}}}, "structures": {"of": "Zr in place of Cu, with one Cu vacancy, at the interface, relaxed in r²SCAN", "cell_A": [[7.5849, 0.0, 0.0], [-3.7924, 6.5687, 0.0], [0.0, 0.0, 25.8632]], "interface_at_z_A": 12.93, "symbols": "Si Si Si N N N N Si Si Si N N N N Cu Cu Cu Cu Cu Cu Cu Cu Cu Si Si Si N N N N Si Si Si N N N N Si Si Si N N N N Si Si Si N N N N Si Si Si N N N N Si Si Si N N N N Cu Cu Cu Cu Cu Cu Cu Cu Cu Cu Cu Cu Cu Cu Cu Cu Cu Cu Cu Cu Cu Cu Cu Cu Cu Cu Cu Cu Cu Cu Cu Cu Cu Cu Cu Cu Cu Cu Cu Cu Cu Cu Cu Cu Cu Cu Cu Cu Cu Zr", "lowest_form_A": [[0.22, 2.67, 22.4], [1.38, 5.42, 22.4], [-1.58, 5.06, 22.4], [0.01, 4.39, 22.44], [6.22, 1.98, 22.35], [2.78, 4.4, 22.35], [2.4, 0.21, 22.35], [3.6, 3.95, 23.8], [2.38, 1.15, 23.8], [5.42, 1.49, 23.8], [3.8, 2.2, 23.8], [-2.41, 4.61, 23.84], [1.02, 2.18, 23.84], [1.41, 6.37, 23.84], [2.53, 3.04, 25.83], [1.3, 5.21, 25.47], [3.7, 0.68, 25.83], [5.16, 2.87, 25.83], [3.75, 5.14, 25.85], [6.37, 0.77, 25.85], [0.07, 2.86, 25.47], [-1.35, 5.09, 25.47], [1.28, 0.68, 25.85], [0.18, 2.59, 13.53], [1.45, 5.39, 13.56], [-1.62, 4.97, 13.6], [0.03, 4.34, 13.46], [6.08, 2.11, 13.65], [2.83, 4.3, 13.62], [2.41, 0.13, 13.63], [3.57, 3.94, 15.15], [2.35, 1.11, 15.04], [5.39, 1.46, 15.1], [3.77, 2.18, 14.92], [-2.42, 4.59, 15.15], [0.96, 2.13, 15.08], [1.46, 6.31, 15.09], [0.18, 2.65, 16.54], [1.38, 5.4, 16.56], [-1.58, 5.07, 16.57], [-0.0, 4.37, 16.52], [6.18, 1.95, 16.55], [2.77, 4.37, 16.59], [2.4, 0.22, 16.54], [3.6, 3.9, 18.03], [2.4, 1.16, 18.0], [5.37, 1.5, 18.01], [3.79, 2.19, 17.97], [-2.41, 4.62, 18.02], [0.99, 2.17, 18.0], [1.4, 6.34, 18.01], [0.2, 2.66, 19.46], [1.38, 5.41, 19.48], [-1.58, 5.07, 19.48], [0.0, 4.38, 19.46], [6.2, 1.96, 19.46], [2.79, 4.39, 19.47], [2.39, 0.22, 19.45], [3.6, 3.91, 20.92], [2.41, 1.17, 20.91], [5.38, 1.5, 20.92], [3.8, 2.19, 20.92], [-2.4, 4.62, 20.92], [1.01, 2.18, 20.92], [1.41, 6.35, 20.92], [3.81, 2.2, 1.98], [2.51, 4.42, 1.97], [1.27, 6.57, 1.94], [-1.2, 2.22, 1.96], [-2.5, 4.39, 1.94], [0.01, 0.01, 2.0], [1.28, 2.21, 1.94], [0.01, 4.39, 1.67], [-1.26, 6.53, 1.96], [5.09, 1.48, 4.0], [3.81, 3.67, 4.01], [2.54, 5.86, 4.02], [0.02, 1.49, 4.02], [-1.23, 3.68, 3.97], [-2.51, 5.85, 4.03], [2.54, 1.47, 4.01], [1.26, 3.67, 3.97], [0.02, 5.84, 3.97], [0.02, 2.94, 6.07], [-1.23, 5.12, 6.05], [1.28, 0.75, 6.07], [2.54, 2.95, 6.06], [1.27, 5.12, 6.05], [3.82, 0.75, 6.04], [5.09, 2.95, 6.06], [3.81, 5.13, 6.08], [6.35, 0.76, 6.06], [1.29, 2.2, 8.15], [0.02, 4.36, 8.11], [2.55, 0.04, 8.09], [3.82, 2.23, 8.09], [2.54, 4.42, 8.12], [5.11, 0.04, 8.08], [6.34, 2.2, 8.15], [-2.49, 4.42, 8.11], [0.03, 0.03, 8.15], [2.62, 1.53, 10.2], [1.3, 3.65, 10.22], [0.06, 5.8, 10.01], [5.03, 1.5, 10.2], [3.82, 3.74, 10.13], [2.55, 5.87, 10.21], [-0.0, 1.52, 10.25], [-2.43, 5.92, 10.2], [6.18, 0.64, 12.22], [6.31, 3.68, 10.22], [3.99, 5.32, 12.19], [1.28, 1.06, 12.2], [3.73, 0.23, 12.12], [4.22, 2.8, 12.65]], "top_of_the_easiest_route_A": [[0.22, 2.67, 22.4], [1.38, 5.42, 22.4], [-1.58, 5.06, 22.4], [0.01, 4.39, 22.44], [6.22, 1.98, 22.35], [2.78, 4.4, 22.35], [2.4, 0.21, 22.35], [3.6, 3.95, 23.8], [2.38, 1.15, 23.8], [5.42, 1.49, 23.8], [3.8, 2.2, 23.8], [-2.41, 4.61, 23.84], [1.02, 2.18, 23.84], [1.41, 6.37, 23.84], [2.53, 3.04, 25.83], [1.3, 5.21, 25.47], [3.7, 0.68, 25.83], [5.16, 2.87, 25.83], [3.75, 5.14, 25.85], [6.37, 0.77, 25.85], [0.07, 2.86, 25.47], [-1.35, 5.09, 25.47], [1.28, 0.68, 25.85], [0.27, 2.57, 13.69], [1.34, 5.56, 13.69], [-1.64, 4.99, 13.59], [0.05, 4.33, 13.54], [6.27, 1.96, 13.66], [2.7, 4.49, 13.59], [2.42, 0.12, 13.62], [3.55, 3.94, 15.02], [2.43, 1.11, 15.04], [5.38, 1.56, 15.07], [3.77, 2.21, 14.86], [-2.42, 4.57, 15.1], [1.05, 2.15, 15.17], [1.34, 6.42, 15.17], [0.2, 2.66, 16.57], [1.37, 5.42, 16.57], [-1.59, 5.06, 16.54], [0.0, 4.37, 16.52], [6.19, 1.99, 16.55], [2.78, 4.4, 16.52], [2.41, 0.21, 16.54], [3.59, 3.92, 17.98], [2.4, 1.16, 17.99], [5.37, 1.51, 18.0], [3.78, 2.2, 17.95], [-2.42, 4.62, 18.0], [1.0, 2.17, 18.02], [1.41, 6.36, 18.02], [0.2, 2.67, 19.48], [1.39, 5.41, 19.48], [-1.58, 5.07, 19.46], [0.0, 4.38, 19.46], [6.2, 1.97, 19.46], [2.79, 4.4, 19.45], [2.39, 0.22, 19.45], [3.6, 3.91, 20.9], [2.41, 1.17, 20.91], [5.38, 1.51, 20.91], [3.79, 2.19, 20.92], [-2.4, 4.62, 20.92], [1.01, 2.18, 20.92], [1.41, 6.35, 20.92], [3.81, 2.22, 1.99], [2.51, 4.43, 1.97], [1.27, 6.59, 1.96], [-1.2, 2.24, 1.97], [-2.5, 4.41, 1.95], [0.02, 0.03, 2.01], [1.28, 2.23, 1.96], [0.02, 4.41, 1.67], [-1.25, 6.55, 1.98], [5.09, 1.52, 4.03], [3.81, 3.71, 4.02], [2.55, 5.9, 4.03], [0.03, 1.51, 4.03], [-1.22, 3.72, 3.98], [-2.5, 5.88, 4.05], [2.55, 1.51, 4.02], [1.27, 3.71, 3.98], [0.03, 5.88, 3.99], [0.03, 2.97, 6.06], [-1.22, 5.19, 6.07], [1.3, 0.8, 6.11], [2.54, 3.0, 6.08], [1.32, 5.19, 6.06], [3.82, 0.8, 6.08], [5.09, 3.02, 6.08], [3.83, 5.19, 6.1], [6.34, 0.81, 6.1], [1.3, 2.28, 8.2], [0.11, 4.43, 8.01], [2.57, 0.08, 8.2], [3.83, 2.3, 8.1], [2.56, 4.47, 8.19], [5.05, 0.09, 8.16], [6.34, 2.32, 8.18], [-2.44, 4.52, 8.17], [-0.0, 0.13, 8.16], [2.6, 1.63, 10.18], [-0.62, 4.93, 10.11], [5.04, 1.58, 10.18], [3.9, 3.77, 10.15], [2.46, 5.97, 10.19], [-0.05, 1.84, 10.31], [-1.68, 3.43, 11.67], [-2.65, 6.16, 10.26], [3.77, 2.42, 12.35], [6.2, 0.66, 12.22], [4.02, 5.07, 12.2], [1.4, 1.13, 12.24], [3.86, 0.02, 11.82], [1.46, 3.85, 11.56]]}, "notes_on_the_results": {"doubts": ["For Zr in place of Cu, with one Cu vacancy, at the interface: in this narrow cell it can travel through its periodic image, by a closed row of displaced atoms or by leaving a part of itself behind, which is no lone defect's route. Such forms, and the hops whose proposed paths do so, were set aside. ", "For Zr in place of Cu, with one Cu vacancy, at the interface: its highest hop along [-101] moves 4 atoms at once, by 9.6 Å in all, in a cell only 7.6 Å wide, so its barrier may depend on that width.", "For Zr in place of Cu, with one Cu vacancy, at the interface: its highest hop along [1-21] moves 4 atoms at once, by 9.6 Å in all, in a cell only 7.6 Å wide, so its barrier may depend on that width.", "For Zr as an interstitial, or on a site beside an interstitial Cu atom, at the interface: its highest hop along [-101] moves 3 atoms at once, by 6.9 Å in all, in a cell only 7.6 Å wide, so its barrier may depend on that width.", "For Zr as an interstitial, or on a site beside an interstitial Cu atom, at the interface: its highest hop along [1-21] moves 3 atoms at once, by 6.9 Å in all, in a cell only 7.6 Å wide, so its barrier may depend on that width."]}, "run_times": ["search for forms and paths on the learned potential PET-MAD, 25 runs (107 to 117 atoms): 2 to 4,413 s each on 8 vCPUs (AMD EPYC, Intel Xeon).", "search for forms and paths on the learned potential PET-MAD, 4 runs (115 to 117 atoms): 38 to 2,375 s each on 16 vCPUs (AMD EPYC, Intel Xeon).", "force constants on the learned potential PET-MAD, from which DFT's optimiser starts, 35 runs (115 to 117 atoms): 30 to 120 s each on 8 vCPUs (AMD EPYC, Intel Xeon).", "r²SCAN relaxations of forms, paths and saddles in the DFT code, 24 runs (107 to 117 atoms): 104 to 991 s each on 8 vCPUs (AMD EPYC, AMD EPYC 9755).", "r²SCAN single point, with a search for lower electronic states, in the DFT code, 10 runs (107 to 117 atoms): 446 to 922 s each on 16 vCPUs (AMD EPYC, AMD EPYC 9755, Intel Xeon, Intel Xeon 6975P-C).", "PBEsol stresses of the perfect crystal, for its lattice, in the DFT code (1 atoms): 4 s on 16 vCPUs (AMD EPYC).", "PBEsol single point, with a search for lower electronic states, in the DFT code, 4 runs (107 to 116 atoms): 253 to 455 s each on 16 vCPUs (AMD EPYC, AMD EPYC 9755, Intel Xeon 6975P-C).", "RPBE stresses of the perfect crystal, for its lattice, in the DFT code (1 atoms): 5 s on 16 vCPUs (AMD EPYC).", "RPBE single point, with a search for lower electronic states, in the DFT code, 4 runs (107 to 116 atoms): 390 to 510 s each on 16 vCPUs (AMD EPYC 9755, Intel Xeon 6975P-C).", "r²SCAN relaxations of forms, paths and saddles in the DFT code, 25 runs (115 atoms): 11 to 72 s each on one H100.", "r²SCAN single point, with a search for lower electronic states, in the DFT code, 8 runs (108 to 115 atoms): 30 to 48 s each on one H100.", "PBEsol single point, with a search for lower electronic states, in the DFT code, 7 runs (108 to 117 atoms): 19 to 26 s each on one H100.", "RPBE single point, with a search for lower electronic states, in the DFT code, 7 runs (108 to 117 atoms): 21 to 34 s each on one H100.", "r²SCAN single point, with a search for lower electronic states, in the DFT code (116 atoms): 39 s on one H200.", "PBEsol single point, with a search for lower electronic states, in the DFT code (116 atoms): 24 s on one H200.", "RPBE single point, with a search for lower electronic states, in the DFT code (116 atoms): 19 s on one H200."]}